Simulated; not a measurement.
{"formula": "C10H12O3", "space_group": "P-1", "property": "Bader charges", "method": {"name": "r²SCAN+rVV10, with Bader's analysis of the density", "program": "our DFT code", "known_error": "In our tests on over 100 crystals, our DFT code's and VASP's mean charges of an element differed by 0.01 e in the median, and by about 0.3 e at most, in perchlorates, where our DFT code's match a calculation with all the electrons."}, "notes": ["Sites are numbered by element in the order of the structure's list, and are given only where an element's atoms differ by 0.05 e or more.", "A Bader charge is not an oxidation state: in a salt it's usually smaller, and in an alloy it also counts how the atoms share the space.", "Our own script averages the atoms' charges, and gives any maximum of the density on a bond between two like atoms of a non-metal or metalloid to those atoms.", "The remaining notes are on the crystal's structure and ground state.", "In a crystal of molecules, the gap in r²SCAN+rVV10 was typically 35 to 45% narrower than by G₀W₀ in our tests."], "structure": {"cell": {"a": 5.005, "b": 7.94, "c": 11.61, "alpha": 76.07, "beta": 82.2, "gamma": 78.56}, "sites": [["C", "2i", 0.0162, 0.2338, 0.2176], ["C", "2i", 0.0069, 0.0665, 0.6528], ["C", "2i", 0.0772, 0.5856, 0.813], ["C", "2i", 0.1178, 0.874, 0.6875], ["C", "2i", 0.2931, 0.4594, 0.4109], ["C", "2i", 0.3114, 0.5111, 0.7503], ["C", "2i", 0.3354, 0.8682, 0.9559], ["C", "2i", 0.3502, 0.7952, 0.628], ["C", "2i", 0.4082, 0.2498, 0.0792], ["C", "2i", 0.4532, 0.6149, 0.6575], ["H", "2i", 0.0449, 0.1361, 0.718], ["H", "2i", 0.032, 0.4983, 0.1166], ["H", "2i", 0.0017, 0.8629, 0.0582], ["H", "2i", 0.2149, 0.9113, 0.3502], ["H", "2i", 0.1, 0.1253, 0.5657], ["H", "2i", 0.1133, 0.4156, 0.3919], ["H", "2i", 0.3082, 0.4165, 0.5069], ["H", "2i", 0.3098, 0.3206, -0.0017], ["H", "2i", 0.2555, 0.6029, 0.3886], ["H", "2i", 0.3828, 0.3698, 0.7743], ["H", "2i", 0.4547, 0.8775, 0.5541], ["H", "2i", 0.4685, 0.3473, 0.119], ["O", "2i", 0.1781, 0.7817, 0.0392], ["O", "2i", 0.2382, 0.1467, 0.1605], ["O", "2i", 0.2811, 0.0257, 0.9105]], "relaxed_in": "r²SCAN+rVV10", "starting_structure": "a measured one from the Crystallography Open Database"}, "values": {"mean_charges_e": {"C": 0.25, "H": 0.09, "O": -1.22}, "charges_of_unlike_sites_e": {"C1": 0.47, "C2": -0.01, "C3": -0.05, "C4": 0.01, "C5": -0.02, "C6": -0.06, "C7": 1.7, "C8": -0.04, "C9": 0.51, "C10": -0.01, "H1": 0.04, "H2": 0.06, "H3": 0.66, "H4": 0.03, "H5": 0.02, "H6": 0.04, "H7": 0.02, "H8": 0.07, "H9": 0.02, "H10": 0.05, "H11": 0.02, "H12": 0.1, "O1": -1.24, "O2": -1.16, "O3": -1.25}, "mean_basin_volumes_Å3": {"C": 9.3, "H": 6.2, "O": 15.6}}, "ground_state": {"method": "r²SCAN+rVV10", "program": "our DFT code", "energy_above_hull_meV_per_atom": 156, "magnetic_order": "none"}, "notes_on_the_results": {"notes": ["The remaining notes are on the crystal's structure and ground state.", "Its volume ends 5% smaller than in the measured structure from which it began. The calculation leaves out thermal and zero-point expansion."]}, "run_times": {"this_property": ["Our DFT code, r²SCAN+rVV10 single point with Bader charges (50 atoms, 112 k-points): 40 s on 16 vCPUs (Intel Xeon)."]}}